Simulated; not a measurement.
{"reaction": "[Y(OEt)3]2 → 2 Y(OEt)3", "what": "Splitting the dimer of triethoxoyttrium, in the gas", "ligands": {"OEt": "ethoxo"}, "about": "Each species is calculated as one uncharged molecule in vacuum, in its lowest form found, whatever its form in a real solid, liquid or vapour. Molecules are chosen to fill series, and some have never been made.", "series": ["Splitting the dimer of M(OEt)3, in the gas", "Splitting the dimer of YZ3, in the gas"], "method": {"program": "The DFT code, in Gaussian basis sets, with all electrons and scalar relativity (X2C).", "structures": "Shapes, conformers and spins were searched with the learned potential OrbMol-v2. The lowest few of each spin were then relaxed in PBE0-D3(BJ), which also gave the harmonic vibrations. That used x2c-TZVPPall on C and H, and the energies' basis on other atoms.", "energies": "Single points on those structures, each with a search for lower electronic states, in x2c-TZVPPall (quadruple zeta from K on) with added diffuse functions, and with no counterpoise correction. Open shells are unrestricted, and so is a singlet where that lowers it. Each species has the spin that is lowest in ωB97M-V, which is the main method. ωB97M(2) is a double hybrid.", "thermal_terms": "An ideal gas at 1 bar, of rigid rotors with PBE0-D3(BJ)'s unscaled harmonic vibrations. The entropy of modes under about 100 cm⁻¹ is damped by Grimme's formula. Only one conformer counts, so entropies and free energies of floppy molecules are rough. All the methods share these terms, and the spin–orbit shift.", "charges_and_bond_orders": "Intrinsic charges and spin populations come from the DFT code's own form of intrinsic atomic orbitals, and bond orders are Wiberg–Mayer indices in similar orbitals.", "spin_orbit_coupling": "Its shift is that of self-consistent two-component PBE0, in a triple-zeta basis with spin–orbit core potentials on heavy atoms. A light degenerate radical has its first-order lowering instead, and a free F, Cl or Br atom has its hydride's shift plus that lowering (an atom's from the DFT code's built-in PBE atom)."}, "check_against_measurements": "This reaction counts as unchecked, as the check had too few cases like it. On 20 measured enthalpies of splitting dimers (halides of Li, Na, K, Al, Ga, In, Sn and Fe, and Al2Me6), ωB97M-V is off by a mean of 5 kJ/mol (3.1%), and passes the marks that were set beforehand.", "check_of_the_search": "Of 139 random reactions that were searched again, with 2.5 times the effort and other random starts, 0 of 263 species and 2 of 32 saddles came out over 4 kJ/mol lower. The largest fall in a barrier was 41 kJ/mol (13%). The reaction enthalpies moved by a mean of 0.1 kJ/mol (0.04%). That leaves out 1 whose repeat hadn't ended.", "products_less_reactants": {"enthalpy_at_298_K_kJ_per_mol": {"ωB97M-V": 273.4, "PBE0-D3(BJ)": 265.5, "r²SCAN-D4": 268.0, "ωB97M(2)": 275.7}, "agreement": "The 4 values agree on its sign. They span 10 kJ/mol, or 4% of ωB97M-V's.", "its_parts_kJ_per_mol": {"ωB97M-V electronic energy": 278.8, "spin–orbit shift": 0.0, "PBE0-D3(BJ) zero-point energy": -5.4, "heating to 298 K": 0.0}, "PBE0-D3(BJ)_entropy_at_298_K_J_per_mol_K": 265, "ωB97M-V_Gibbs_energy_at_1_bar_kJ_per_mol": {"298 K": 194, "500 K": 138, "700 K": 83}, "D3(BJ)_dispersion's_part_of_PBE0's_value_kJ_per_mol": 32.6}, "ceilings_on_the_rate": {"method": "A rough ceiling, as no path was searched: the equilibrium constant, times the rate at which the two products would rejoin if every collision of hard spheres 5 Å across did so, and at most kT/h. A barrier to rejoining, a change of spin or the need to line up makes the real rate lower, perhaps by powers of ten. It's the forward rate alone, in the high-pressure limit, so a small molecule at a reactor's pressure can be far slower, and a surface far faster. The rates aren't checked against measurements, and an error of 10 kJ/mol changes one 8-fold at 300 °C. The methods share their entropies, whose error can be tenfold too, and isn't in the spread.", "200 °C": {"log10_of_the_rate_per_s": {"ωB97M-V": -6.8, "PBE0-D3(BJ)": -5.9, "r²SCAN-D4": -6.2, "ωB97M(2)": -7.1}, "spread_across_methods_in_powers_of_ten": 1.1, "in_ωB97M-V": {"set_by": "the products' parting", "ΔH_kJ_per_mol": 271, "log10_of_the_prefactor_of_exp(−ΔH/RT)_per_s": 23.1}}, "300 °C": {"log10_of_the_rate_per_s": {"ωB97M-V": -1.5, "PBE0-D3(BJ)": -0.8, "r²SCAN-D4": -1.0, "ωB97M(2)": -1.7}, "spread_across_methods_in_powers_of_ten": 0.9, "in_ωB97M-V": {"set_by": "the products' parting", "ΔH_kJ_per_mol": 269, "log10_of_the_prefactor_of_exp(−ΔH/RT)_per_s": 23.0}}, "400 °C": {"log10_of_the_rate_per_s": {"ωB97M-V": 2.2, "PBE0-D3(BJ)": 2.8, "r²SCAN-D4": 2.6, "ωB97M(2)": 2.0}, "spread_across_methods_in_powers_of_ten": 0.8, "in_ωB97M-V": {"set_by": "the products' parting", "ΔH_kJ_per_mol": 268, "log10_of_the_prefactor_of_exp(−ΔH/RT)_per_s": 22.9}}}, "species": [{"species": "[Y(OEt)3]2", "name": "triethoxoyttrium dimer", "formula": "C12H30O6Y2", "spin": "singlet", "starts_relaxed": {"by the learned potential": 96, "by DFT, until clearly higher": 4}, "in_PBE0-D3(BJ)": {"bonds_to_the_centre": [{"ligand": "OEt", "count": 4, "distances_Å": {"Y–O": 2.025}, "bond_order": 0.89, "relaxed_force_constant_N_per_m": 284, "ligand's_intrinsic_charge_e": -0.47}, {"ligand": "OEt", "count": 2, "binds": "bridging", "distances_Å": {"Y–O": [2.224, 2.253]}, "sum_of_those_bonds'_orders": 0.93, "ligand's_intrinsic_charge_e": -0.43}], "angles_degrees": {"O–Y–O": [76, 114, 115, 118]}, "distance_between_the_centres_Å": 3.517, "bond_order_between_the_centres": 0.0, "centre's_charge_e": {"intrinsic": 1.36, "Bader": 2.24}, "dipole_moment_D": 0.03, "highest_filled_level_eV": -6.99, "orbital_gap_eV": 6.4, "zero_point_energy_kJ_per_mol": 1099.4, "entropy_at_298_K_J_per_mol_K": 848, "strongest_harmonic_infrared_bands_[cm⁻¹,km/mol]": [[1098, 301], [1200, 1225], [1219, 571], [2974, 506], [3115, 343]], "atoms_Å": "Y 0.000 0.000 0.000; C 2.035 3.609 0.465; C 0.897 3.252 -0.472; O 0.530 1.923 -0.354; H 1.740 3.442 1.504; H 2.321 4.658 0.356; H 2.911 2.991 0.254; H 1.202 3.468 -1.506; H 0.037 3.904 -0.260; C -1.985 -0.808 3.583; C -2.546 -0.476 2.213; O -1.545 -0.331 1.268; H -2.786 -0.931 4.317; H -1.411 -1.737 3.545; H -1.324 -0.010 3.930; H -3.240 -1.271 1.907; H -3.141 0.447 2.282; C -0.432 -2.436 -3.905; C -0.897 -1.336 -2.973; O -0.072 -1.257 -1.833; H -0.470 -3.412 -3.408; H -1.067 -2.504 -4.790; H 0.589 -2.247 -4.256; H -1.933 -1.528 -2.667; H -0.887 -0.377 -3.504; Y 1.677 -2.655 -1.582; C -0.261 -6.313 -2.086; C 0.843 -5.925 -1.121; O 1.175 -4.585 -1.229; H 0.053 -6.133 -3.117; H -0.517 -7.370 -1.986; H -1.161 -5.724 -1.893; H 0.519 -6.150 -0.094; H 1.726 -6.552 -1.312; C 3.625 -2.020 -5.209; C 4.202 -2.162 -3.813; O 3.211 -2.308 -2.858; H 4.418 -1.901 -5.952; H 2.972 -1.146 -5.264; H 3.040 -2.904 -5.472; H 4.817 -1.278 -3.586; H 4.882 -3.026 -3.791; C 2.096 -0.251 2.341; C 2.566 -1.340 1.398; O 1.744 -1.405 0.255; H 2.135 0.731 1.855; H 2.727 -0.194 3.229; H 1.073 -0.445 2.685; H 3.602 -1.143 1.098; H 2.555 -2.305 1.918"}}, {"species": "Y(OEt)3", "name": "triethoxoyttrium", "formula": "C6H15O3Y", "spin": "singlet", "starts_relaxed": {"by the learned potential": 48, "by DFT, until clearly higher": 3}, "in_PBE0-D3(BJ)": {"bonds_to_the_centre": [{"ligand": "OEt", "count": 3, "distances_Å": {"Y–O": 2.026}, "bond_order": 0.88, "relaxed_force_constant_N_per_m": 291, "ligand's_intrinsic_charge_e": -0.48}], "angles_degrees": {"O–Y–O": [120]}, "centre's_charge_e": {"intrinsic": 1.43, "Bader": 2.24}, "dipole_moment_D": 0.07, "highest_filled_level_eV": -7.09, "orbital_gap_eV": 5.71, "zero_point_energy_kJ_per_mol": 547.0, "entropy_at_298_K_J_per_mol_K": 557, "strongest_harmonic_infrared_bands_[cm⁻¹,km/mol]": [[515, 163], [1195, 1368], [2978, 342], [3002, 130], [3118, 236]], "atoms_Å": "Y 0.000 0.000 0.000; C 3.583 0.639 -2.094; C 2.152 0.981 -2.460; O 1.260 0.592 -1.473; H 3.869 1.137 -1.165; H 4.274 0.955 -2.880; H 3.695 -0.438 -1.954; H 1.896 0.495 -3.413; H 2.073 2.064 -2.631; C -1.543 1.493 3.584; C -0.163 1.654 2.978; O -0.053 1.001 1.759; H -2.304 1.910 2.921; H -1.771 0.436 3.741; H -1.610 2.006 4.547; H 0.057 2.724 2.851; H 0.589 1.265 3.679; C -2.753 -2.993 0.937; C -2.058 -2.693 -0.376; O -1.203 -1.605 -0.276; H -2.021 -3.218 1.715; H -3.423 -3.850 0.838; H -3.342 -2.133 1.264; H -2.813 -2.502 -1.152; H -1.498 -3.580 -0.703"}}], "notes_on_the_results": {"remarks": ["The dimer is bridged by 2 OEt."]}, "run_times": ["search over shapes, conformers and spins, with the learned potential OrbMol-v2, 2 runs (25 to 50 atoms): 136 to 1,797 s each on 4 vCPUs (AMD EPYC).", "PBE0-D3(BJ) relaxations and vibrations, in the DFT code (50 atoms): 1,723 s on 32 vCPUs (Intel Xeon).", "single points in four functionals, with PBE0's charges and bond orders, in the DFT code (50 atoms): 940 s on 32 vCPUs (Intel Xeon).", "PBE0-D3(BJ) relaxations and vibrations, in the DFT code (25 atoms): 295 s on 16 vCPUs (AMD EPYC).", "single points in four functionals, with PBE0's charges and bond orders, in the DFT code (25 atoms): 121 s on 16 vCPUs (AMD EPYC).", "PBE0 single points without and with spin–orbit coupling, in the DFT code (50 atoms): 69 s on 16 vCPUs (AMD EPYC).", "PBE0 single points without and with spin–orbit coupling, in the DFT code (25 atoms): 25 s on 8 vCPUs (AMD EPYC)."]}